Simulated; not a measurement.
{"formula": "RbOs2O6", "space_group": "Fd-3m", "property": "relaxed structure and ground state", "method": {"name": "MS2", "program": "VASP 6.6.1", "in_general": "The crystal is relaxed with density functional theory in VASP, a plane-wave PAW code, using MS2, a meta-GGA functional, with spin. DFT starts from a learned potential's guess (PET-MAD or PET-OMat) where that lies near the starting structure, and from the starting structure too where the guess goes far. A few collinear magnetic orders are tried wherever a moment survives, and the relaxation keeps the starting symmetry unless such an order lowers it. All this is at 0 K, for perfectly ordered crystals, without zero-point energy, spin–orbit coupling, a Hubbard U or long-range dispersion forces. VASP gives the energies, forces and stresses, and our own optimiser moves the atoms and the cell, with the stress corrected for the finite cutoff. In our tests, runs on one structure settled in states up to 0.17 eV per atom apart, and volumes were up to 8% too small."}, "values": {"volume_Å3_per_atom": 14.36, "density_g_per_cm3": 7.22, "formation_energy_eV_per_atom": -1.169, "band_gap_eV": 0.0, "magnetic_order": "none"}, "structure": {"origin_choice": 2, "cell": {"a": 10.113}, "sites": [["Rb", "8a", 0.125, 0.125, 0.125], ["Os", "16d", 0.5, 0.5, 0.5], ["O", "48f", 0.4348, 0.125, 0.125]], "relaxed_in": "MS2", "starting_structure": "a measured one from the Crystallography Open Database", "before_relaxation": {"space_group": "Fd-3m", "origin_choice": 2, "cell": {"a": 10.114}, "sites": [["Rb", "8a", 0.125, 0.125, 0.125], ["Os", "16d", 0.5, 0.5, 0.5], ["O", "48f", 0.4332, 0.125, 0.125]]}}, "measured": ["Measured at 300 K: a = 10.114 Å (Galati et al., Journal of Materials Chemistry, 2006; COD 7202515). The relaxed volume is the same. In the measured cell, the relaxed fractional coordinates put every atom within 0.02 Å of its measured place."], "notes_on_the_results": {"notes": ["Relaxed RbOs₂O₆: space group Fd-3m, 18 atoms in the primitive cell, 14.36 Å³ per atom, 7.22 g/cm³", "Neighbours: Rb has 18 O (6 at 3.13 and 12 at 3.63 Å). Os has 6 O at 1.91 Å [OsO₆ octahedron]. O has 2 Os at 1.91 Å (140° apart) and 3 Rb (1 at 3.13 and 2 at 3.63 Å). The shortest Os–Os distance is 3.58 Å.", "Formation energy: −1.169 eV per atom, from bcc Rb (space group Im-3m), hcp Os (space group P6_3/mmc) and O₂ molecules.", "Magnetism: no moments. No lower state came from starting with parallel or opposed spins. The first, coarse run had moments, which died in the relaxation.", "Band gap (MS2): none, so it is a metal. The density of states at the Fermi level, averaged over about 0.1 eV, is 0.31 per eV per atom."]}, "run_times": {"this_calculation": ["VASP, MS2 single point, 5 runs (18 atoms): from 2.1 min (4×4×4 k-mesh, light settings) to 10 min (4×4×4 k-mesh, spin-polarised, light settings) on 4 vCPUs, summing to 29 min.", "VASP, MS2 single point, 2 runs (36 atoms, 32 k-points, spin-polarised, light settings): 17 to 25 min each on 16 vCPUs (AMD EPYC).", "The learned potential PET-OMat, finite-difference Hessian to precondition DFT's relaxation, 2 runs (18 atoms): 10 to 18 s each on 4 vCPUs (Intel Xeon).", "VASP, MS2 relaxation, 2 runs (18 atoms, 5×5×5 k-mesh, spin-polarised, 3 steps): 14 to 16 min each on 16 vCPUs (AMD EPYC).", "VASP, MS2 single point with band energies (18 atoms, 6×6×6 k-mesh, bands at 32 k-points): 6.3 min on 16 vCPUs (AMD EPYC).", "Together these used 23 vCPU-hours."]}}